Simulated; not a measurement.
{"property": "XPS core-level shifts at a defect", "host": "cubic BN", "formula": "BN", "space_group": "F-43m", "defect": "Be on a site of B next to C on a site of B", "symbol": "Be_B–C_B(0)", "charge": 0, "series": ["Core-level shifts of Be in cubic BN", "Core-level shifts of C in cubic BN", "Core-level shifts of the host's atoms around a guest on a site of B next to C on a site of B in cubic BN"], "method": "Every value is calculated by DFT, and not measured, in the plane-wave PAW program VASP 6.6.1. The cell has 216 sites, on a lattice from r²SCAN in our DFT code, with one mean-value k-point, a cutoff of 410 eV and the PAW files B_GW, Be_GW, C and N. The start is the lowest state of this charge in an earlier search of many sites, shapes and spins, in r²SCAN and HSE06. Its relaxation is in the meta-GGA r²SCAN, as a closed shell. That state's bonds, charges and core levels are used to choose at most three atoms, within 5.5 Å of the defect. On that structure, r²SCAN, the screened hybrid HSE06 and the GGA PBEsol give each one's binding energy as the difference of two total energies (ΔSCF), without and with a whole core hole. Its electron leaves the cell, the valence electrons relax, and the atoms and the other core electrons are held. The hole has no spin, and there is no spin–orbit coupling. Such an energy holds a constant of the PAW file, so only its shift is given, from a reference in the same supercell. Our own code aligns each cell with the perfect one by its far atoms' core levels, and takes out the potential of a charged defect's images, as Kumagai and Oba's point charges (Phys. Rev. B 89, 195205) in the crystal's calculated static permittivity. Bader charges are from critic2, with the smooth valence density summed in the whole density's basins, so they can differ from all-electron ones. The warm-ups start from neutral atoms' density, which in a charged cell draws a harmless warning from VASP's mixer (BRMIX).", "definitions": "A positive shift is to a higher binding energy. It's that between two peaks of one sample, with one Fermi level, in the limit of few defects. A defect that moves the Fermi level also moves all the peaks together, which isn't counted. A charged defect's own potential is counted, with no screening by free carriers or by a nearby defect of the other sign. The initial-state part is from the Kohn–Sham core level in the ground state, and the screening part is the rest, which is negative where the electrons screen the hole better than at the reference. The final state is the one that an SCF with a closed shell reached, and there are no satellites, widths or intensities. Few atoms lie beside a dilute defect, so a shift doesn't show that its peak could be seen. A small v is a vacancy.", "lab_check": "This method missed its lab check, whose mark was a mean miss of 25%. On 36 shifts of a host's atom with one or two known bonds changed, r²SCAN's mean miss was 0.63 eV, or 56% of the measured shifts' mean size (59% in HSE06 and 52% in PBEsol). Of the 34 that were measured at 0.3 eV or more, it gave 33 the right sign and 1 almost no shift, but it gave the smaller shift of Si–H in silicon the wrong sign. All are lines of O, C, Si, Ge or As, so no metal's line was checked, and none was measured at a lone defect in a bulk crystal. They are of the same bond at a surface, at an interface or in a film, where its strain, screening and charge differ. Our shift was too large in 13 of the 14 where our defect was charged (mostly O–H), and too small in 15 of the 22 where it was neutral. On 6 shifts between two forms of a guest, mostly in heavily doped or implanted samples, r²SCAN's mean miss was 2.55 eV (89%), with every sign right. Most of that miss is from two shifts in SiO₂ between forms of opposite charge, which it made about 2.5 times too large.", "known_error": "In our tests in r²SCAN, a cell about twice as large moved 35 shifts at 16 charged defects by a mean 0.02 eV (1.5% of their mean size) and at most 0.08, and 12 shifts at 6 neutral ones by a mean 0.04 eV (6%) and at most 0.15, at a deep defect in silicon. A cutoff of 600 eV with harder PAW files for the light elements moved 20 shifts by a mean 0.01 eV (0.7%). Like atoms' core levels in the perfect cells differ by up to 0.04 eV, and mostly by under 0.01, so a shift of under 0.1 eV means little. Searching 61 defects again, with three times the random moves, found a lower state at 7 of their 183 stable charges (4%).", "notes": ["For Be 1s, r²SCAN's initial-state shifts are rough, and so are its screening parts. The whole shifts aren't affected."], "lines": [{"line": "Be 1s", "atom": "Be1", "which": "the defect's own Be", "neighbours_in_r²SCAN": "4 N at 1.64 to 1.68 Å", "Bader_charge_in_r²SCAN_e": 1.66, "against": "the line of Be_B(-1) in the same crystal", "shift_eV": {"r²SCAN": 0.8, "HSE06": 0.81, "PBEsol": 0.79}, "agreement_between_methods": "The three methods agree on the sign. They span 0.02 eV, or 3% of their mean size.", "parts_in_r²SCAN_eV": {"initial_state": 0.79, "screening": 0.01}, "alignment_and_images_included_in_r²SCAN_eV": 0.53, "reference_sites_in_r²SCAN": [{"neighbours": "4 N at 1.65 Å", "Bader_charge_e": 1.66}]}, {"line": "C 1s", "atom": "C2", "which": "the defect's own C", "neighbours_in_r²SCAN": "4 N at 1.46 to 1.52 Å", "Bader_charge_in_r²SCAN_e": 1.18, "against": "the line of C_N(-1) in the same crystal", "shift_eV": {"r²SCAN": 8.92, "HSE06": 9.09, "PBEsol": 8.61}, "agreement_between_methods": "The three methods agree on the sign. They span 0.48 eV, or 5% of their mean size.", "parts_in_r²SCAN_eV": {"initial_state": 9.16, "screening": -0.24}, "alignment_and_images_included_in_r²SCAN_eV": 0.53, "reference_sites_in_r²SCAN": [{"neighbours": "4 B at 1.55 Å", "Bader_charge_e": -2.47}]}, {"line": "N 1s", "atom": "N3", "which": "the N whose bonds the defect changes most, or one of several such, which is on or near a site of its own, 1.5 Å from the nearest part of the defect", "neighbours_in_r²SCAN": "1 C at 1.46 Å, 2 B at 1.56 to 1.57 Å and 1 Be at 1.68 Å", "Bader_charge_in_r²SCAN_e": -1.8, "against": "the line of N in the perfect crystal", "shift_eV": {"r²SCAN": 0.27, "HSE06": 0.28, "PBEsol": 0.26}, "agreement_between_methods": "The three methods agree on the sign. They span 0.02 eV, or 7% of their mean size.", "parts_in_r²SCAN_eV": {"initial_state": 0.24, "screening": 0.03}, "alignment_and_images_included_in_r²SCAN_eV": 0.0, "reference_sites_in_r²SCAN": [{"neighbours": "4 B at 1.56 Å", "Bader_charge_e": -2.19}]}], "structure_in_r²SCAN": {"shape": "One Be lies on a 4-fold site of B, with 4 N at 1.64 to 1.68 Å. One C lies on a 4-fold site of B, with 4 N at 1.46 to 1.52 Å. Those two atoms are 2.57 Å apart.", "largest_force_eV_per_Å": 0.02, "triplet_above_the_closed_shell_at_this_structure_and_k_point_eV": 5.56, "nearest_and_most_shifted_atoms": {"columns": "atom, x, y and z (Å from the defect's middle), Bader charge (e), and initial-state shift (eV; B 1s, Be 1s, C 1s and N 1s) from its own site in the perfect crystal, or for one of the defect's own atoms from its reference", "rows": ["Be1 -0.909 0.909 0.019 +1.66 +0.79", "C2 0.909 -0.909 -0.018 +1.18 +9.16", "N3 0.085 -0.085 -0.904 -1.80 +0.24", "N4 1.793 -1.793 -0.869 -1.76 +1.30", "N5 1.779 -0.036 0.869 -1.77 +1.27", "N6 0.036 -1.779 0.870 -1.77 +1.26", "N7 0.050 1.852 0.955 -2.25 -1.17", "N8 -1.852 -0.050 0.955 -2.25 -1.16", "N9 -1.846 1.846 -0.945 -2.25 -1.24", "B10 -0.886 -0.925 -1.798 +2.20 +0.08", "B11 0.925 0.887 -1.799 +2.20 +0.08", "B12 0.880 0.926 1.811 +2.20 +0.01", "B13 -0.925 -0.880 1.811 +2.20 +0.01", "B14 -2.702 2.703 -0.013 +2.20 -0.32", "B15 -0.885 2.707 1.809 +2.20 -0.30", "B16 -2.707 0.886 1.809 +2.20 -0.30", "B17 2.712 -0.922 1.810 +2.19 +0.31"]}, "references": {"Be_B(-1)": "One Be lies on a 4-fold site of B, with 4 N at 1.65 Å.", "C_N(-1)": "One C lies on a 4-fold site of N, with 4 B at 1.55 Å."}, "primitive_cell_Å": ["1.8049 -1.8049 0.0000", "-1.8049 0.0000 -1.8049", "1.8049 1.8049 0.0000"], "supercell_matrix": [[-3, 0, 3], [-3, 0, -3], [-3, -6, -3]], "nearest_image_Å": 10.8}, "run_times": ["r²SCAN relaxation in VASP, with core levels and a triplet's single point, 3 runs (216 atoms): 208 to 318 s each on 16 vCPUs (AMD EPYC, Intel Xeon).", "r²SCAN relaxation of the perfect cell in VASP, with core levels (216 atoms): 154 s on 16 vCPUs (AMD EPYC).", "r²SCAN single point in VASP, and its Bader charges in critic2, 4 runs (216 atoms): 117 to 168 s each on 16 vCPUs (AMD EPYC, Intel Xeon).", "r²SCAN single points without a core hole and with each, in VASP, from a semilocal warm-up, 4 runs (216 atoms): 273 to 511 s each on 16 vCPUs (AMD EPYC, Intel Xeon).", "HSE06 single point without a core hole, in VASP, from a semilocal warm-up, 4 runs (216 atoms): 357 to 639 s each on 16 vCPUs (Intel Xeon).", "HSE06 single point with a core hole, in VASP, from a semilocal warm-up, 6 runs (216 atoms): 319 to 674 s each on 16 vCPUs (AMD EPYC, Intel Xeon).", "PBEsol single points without a core hole and with each, in VASP, from a semilocal warm-up, 4 runs (216 atoms): 101 to 342 s each on 16 vCPUs (AMD EPYC, Intel Xeon).", "PBEsol single point without a core hole, in VASP, from a semilocal warm-up (216 atoms): 150 s on 16 vCPUs (AMD EPYC)."]}